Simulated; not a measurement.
{"formula": "Ir2MnGa", "space_group": "Fm-3m", "property": "Bader charges", "method": {"name": "r²SCAN, with Bader's analysis of the density", "program": "our DFT code", "known_error": "In our tests on over 100 crystals, our DFT code's and VASP's mean charges of an element differed by 0.01 e in the median, and by about 0.3 e at most, in perchlorates, where our DFT code's match a calculation with all the electrons."}, "notes": ["A Bader charge is not an oxidation state: in a salt it's usually smaller, and in an alloy it also counts how the atoms share the space.", "Our own script averages the atoms' charges, and gives any maximum of the density on a bond between two like atoms of a non-metal or metalloid to those atoms.", "Electrons between the atoms, as in an electride, count as an atom's unless the density has a maximum there.", "The values leave out spin–orbit coupling.", "The remaining notes are on the crystal's structure and ground state.", "r²SCAN can give a metal moments that are too large, or that the real one lacks, and can choose the wrong order."], "caution": "The crystal's structure or ground state is in some doubt; see the notes after the results.", "values": {"mean_charges_e": {"Ir": -0.9, "Mn": 0.99, "Ga": 0.81}, "mean_basin_volumes_Å3": {"Ir": 18.1, "Mn": 9.2, "Ga": 10.0}}, "structure": {"cell": {"a": 6.053}, "sites": [["Ir", "8c", 0.25, 0.25, 0.25], ["Mn", "4a", 0, 0, 0], ["Ga", "4b", 0.5, 0.5, 0.5]], "relaxed_in": "r²SCAN", "starting_structure": "a calculated one from the Materials Cloud three-dimensional crystals database, as copied in the data set Massive Atomic Diversity"}, "ground_state": {"method": "r²SCAN", "program": "our DFT code", "energy_above_hull_meV_per_atom": 0, "magnetic_order": "antiferromagnetic"}, "notes_on_the_results": {"notes": ["The remaining notes are on the crystal's structure and ground state.", "In its magnetic order, a distortion shifts atoms by up to 0.01 Å, which is averaged out in the structure that is given."]}, "run_times": {"this_property": ["Our DFT code, r²SCAN single point with Bader charges (8 atoms, 864 k-points, spin-polarised): 41 s on 4 vCPUs (AMD EPYC)."]}}